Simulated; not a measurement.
{"step": "H in the O vacancy + H on a nearby anion → the vacancy + H₂, in a cell of charge +2", "site": "a vacancy of O", "place": "6.3 Å into the amorphous In₃GaZn₂O₈ from interface 2, amorphous In₃GaZn₂O₈ over amorphous HfO₂", "stack": "amorphous HfO₂ on amorphous In₃GaZn₂O₈", "series": ["the reactions of one O vacancy (at O122, a vacancy of O) in a stack of amorphous HfO₂ on amorphous In₃GaZn₂O₈, by the reagent", "the step H in the O vacancy + H on a nearby anion → the vacancy + H₂, in a cell of charge +2, at the O vacancy of amorphous In₃GaZn₂O₈ in a stack of amorphous HfO₂ on amorphous In₃GaZn₂O₈, by its depth at interface 2, amorphous In₃GaZn₂O₈ over amorphous HfO₂", "H in the O vacancy + H on a nearby anion → the vacancy + H₂, in a cell of charge +2, at the vacancy that O122 leaves in a stack of amorphous HfO₂ on amorphous InGa₃Zn₂O₈, and in stacks made from the same glass, by the channel's share of In among In and Ga"], "model": "The clean cell has 260 atoms and is 11.0 × 11.0 Å in the plane. It repeats 14 Å of amorphous In₃GaZn₂O₈ and 12 Å of amorphous HfO₂, with no vacuum. The periodic stack has 14 Å of amorphous In₃GaZn₂O₈ and 12 Å of amorphous HfO₂, with two abrupt interfaces and no hydrogen. Both glasses were melted and quenched together, with walls to keep their cations from mixing, on the learned potential NEP89, and then annealed on the learned potential PET-MAD, while a restraint kept the layers from polarising along the normal. This one was chosen from 8 that r²SCAN relaxed, by their energies, gaps, built-in fields and odd coordinations. It was quenched as InGaZnO₄, and In then replaced half of the Ga, evenly in depth and on the sites with more neighbours. r²SCAN aged it by keeping whichever of 812 local disturbances lowered it, and relaxed its atoms and its period at a fixed area. The glass rearranged on that replacement, with atoms moving by up to 2.3 Å, so a site may have other neighbours than in the InGaZnO₄ stack. The disorder of so small a cell leaves a built-in field of about 0.4 V/nm in the amorphous In₃GaZn₂O₈, in r²SCAN. It is one model of many possible local structures.", "method": "Plane-wave PAW DFT in our DFT code, with waves that fade out about a cutoff of 510 eV and end at 561, the one k-point (¼, ¼, ¼) and 0.01 eV of Gaussian smearing. A model of springs sketched routes for this step, with its possible partners and the sides from which they meet. A learned potential followed those, and proposed 4 routes. The meta-GGA r²SCAN took a single point at each one's top, and relaxed the ends of each, with all atoms free in a fixed lattice. It ran a climbing-image nudged elastic band of five inner images on 2 of them, and the one with about the lowest top is given, with a preference for the named bonds and for low ends. The screened hybrid HSE06 then relaxed that route's ends and band again. The values in the double range-separated hybrid HISS are single points on HSE06's structures. A charge's periodic images are removed by this study's own solution of Komsa and Pasquarello's model for layered dielectrics. A band edge is the bulk's in the same functional, lined up by the potential in its layer. Every functional's start, top and end were solved with a search for lower electronic states. This is one step at one site of one model, and another mechanism can be lower. The energies have no vibrations, tunnelling or temperature.", "known_errors": "Against 10 measured activation energies of H₂'s reaction with dangling bonds and of the H's loss, with zero-point terms, HSE06 was 0.35 eV off on average (16% of their size). That missed our marks, but beat predicting no change between like cases. The others' mean misses were: HISS 0.36 eV (17%), r²SCAN 0.39 eV (18%). At the Si and Ge of a channel, its barriers counted from H₂ in the gas were on average 0.33 eV too low (21%), and its energies to free an H atom 0.48 eV too high (18%). Some of the measured barriers count from H₂ dissolved in the oxide, which could move that first error by 0.1 eV (6%) either way. Those are all in Si, SiGe, SiC or SiO₂, and no other material's, passivant's or step's energy was checked. In 162 cases drawn at random, a wider search from another seed found a top over 0.1 eV lower in r²SCAN for 11, by up to 1.05 eV (65% of its barrier). In 124 cases, VASP's r²SCAN barrier on the same structures differed by 0.01 eV on average (0.9%).", "notes": ["In HSE06 the program warned that an end may lie above its minimum, which would make the barrier from it too low.", "In HSE06 the end lies under 0.03 eV below the top, and so is hardly a minimum.", "In r²SCAN another route's end, with the products placed otherwise, lies 0.35 eV under this one's, so the barrier from there is that much higher.", "The two paths differ in whether In34–O209, In29–O209 and Zn48–O65 change, so some of the functionals' spread may come from that."], "conventions": "The reaction energy is the end's less the start's. Each is this route's own local minimum, with the reactants or the products side by side, and their lowest form can lie well under it. Atoms keep their numbers in the clean stack, but for added ones and the site's own H, which follow those, and z runs across the layers. Each near atom is given in one periodic image, so a bond may cross the cell's edge. An IAO charge is an atom's charge in our DFT code's intrinsic atomic orbitals. This thin cell's gap is wider than the bulk's, so it can hold a carrier on atoms that it would leave in a thick layer.", "bonds_in_HSE06": {"broken": ["Ga16–H261", "Ga17–H261", "In34–O209", "Zn54–O96", "O245–H262"], "formed": ["In29–O209", "Zn48–O65", "Zn54–O234", "H261–H262"]}, "barrier_eV": {"HSE06": 1.5, "HISS": 1.47, "r²SCAN": 1.43}, "reverse_barrier_eV": {"HSE06": 0.02, "HISS": 0.02, "r²SCAN": 0.03}, "reaction_energy_eV": {"HSE06": 1.48, "HISS": 1.45, "r²SCAN": 1.39}, "agreement_of_the_functionals": {"spread_of_the_barrier": "0.07 eV, or 5% of HSE06's barrier", "all_give_the_reaction_energy_one_sign": true}, "paths": {"HSE06": {"distance_along_it_angstrom": [0.0, 0.55, 1.13, 1.76, 2.26, 2.84, 3.62], "uncorrected_energy_eV": [0.0, 0.03, 0.11, 0.31, 0.69, 1.52, 1.5], "lengths_angstrom": {"In1–H261": [2.86, 2.83, 2.73, 2.62, 2.7, 2.64, 2.57], "Ga16–H261": [1.63, 1.62, 1.61, 1.61, 1.66, 1.96, 2.22], "Ga17–H261": [1.88, 1.94, 2.16, 2.56, 2.74, 2.77, 3.11], "In29–O209": [2.67, 2.67, 2.68, 2.66, 2.66, 2.66, 2.31], "In34–O209": [2.3, 2.29, 2.28, 2.3, 2.29, 2.29, 2.69], "Zn48–O65": [2.54, 2.49, 2.44, 2.36, 2.3, 2.28, 2.21], "Zn54–O96": [2.07, 2.22, 2.56, 2.82, 2.97, 3.02, 3.01], "Zn54–O234": [2.67, 2.37, 2.13, 2.06, 2.03, 2.05, 2.06], "O245–H262": [0.99, 0.97, 0.97, 0.97, 1.01, 1.65, 2.03], "H261–H262": [2.47, 2.3, 2.06, 1.68, 1.29, 0.82, 0.76]}}, "r²SCAN": {"distance_along_it_angstrom": [0.0, 0.61, 1.17, 1.72, 2.22, 2.79, 3.43], "uncorrected_energy_eV": [0.0, 0.05, 0.17, 0.37, 0.75, 1.44, 1.41], "lengths_angstrom": {"In1–H261": [2.86, 2.8, 2.66, 2.61, 2.68, 2.62, 2.56], "Ga16–H261": [1.62, 1.61, 1.6, 1.61, 1.67, 1.98, 2.27], "Ga17–H261": [1.86, 1.96, 2.23, 2.58, 2.76, 2.8, 3.16], "Zn54–O96": [2.05, 2.19, 2.5, 2.74, 2.9, 2.95, 2.96], "Zn54–O234": [2.7, 2.39, 2.15, 2.08, 2.05, 2.07, 2.07], "O245–H262": [0.99, 0.98, 0.97, 0.98, 1.03, 1.65, 2.08], "H261–H262": [2.47, 2.27, 2.0, 1.65, 1.26, 0.82, 0.76]}}}, "hydrogen's_vibrations_in_r²SCAN": {"moving_atoms_with_all_others_held": ["H261", "H262"], "harmonic_modes_per_cm": {"start": [673, 906, 916, 1117, 1719, 3124], "top": [152, 407, 748, 1014, 1162, 3120], "end": [244, 420, 583, 590, 820, 4033]}, "note": "The top's unstable mode needs atoms that are held here, so it isn't among these, and the top's zero-point term keeps a mode too many.", "zero_point_energy_to_add_eV": {"barrier": {"H": -0.115, "D": -0.081}, "reverse_barrier": {"H": -0.005, "D": -0.004}, "reaction_energy": {"H": -0.109, "D": -0.077}}}, "rates": {"about": "Estimates as (kT/h) exp(−barrier/kT), with any zero-point term above, and with no entropy or tunnelling. They are for atoms that already lie as at that end, so the supply of a reactant isn't in them. A barrier under 0.15 eV has none, nor has a path with no top between its ends, or an end that is held or that lies over a dip. The isotope ratio is from the harmonic partition functions of the modes above. An error of 0.1 eV is a factor of 18 at 125 °C, and of 6 at 400 °C.", "forward at 125 °C": {"log10_per_second": {"HSE06": -4.6, "HISS": -4.2, "r²SCAN": -3.7}, "spread_in_decades": 0.9, "rate_over_that_with_D_for_every_moving_H": 1.9}, "forward at 400 °C": {"log10_per_second": {"HSE06": 2.8, "HISS": 3.0, "r²SCAN": 3.3}, "spread_in_decades": 0.5, "rate_over_that_with_D_for_every_moving_H": 1.3}}, "electrons_in_HSE06": {"gap of amorphous In₃GaZn₂O₈, eV": 2.26, "start": {"iao_charges": {"H261": -0.19, "H262": 0.36, "Ga17": 0.96, "Ga16": 0.93, "In1": 1.22, "O245": -0.85}}, "top": {"iao_charges": {"H261": -0.08, "H262": 0.16, "Ga17": 1.01, "Ga16": 1.03, "In1": 1.2, "O245": -0.96}}, "end": {"iao_charges": {"H261": -0.02, "H262": 0.09, "Ga17": 1.01, "Ga16": 1.05, "In1": 1.2, "O245": -0.98}}}, "ends_in_HSE06": {"start": [{"atom": "H261", "bonds_angstrom": {"Ga16": 1.631, "Ga17": 1.877}, "bond_angles_degrees": [122.6]}, {"atom": "H262", "bonds_angstrom": {"O245": 0.986}}, {"atom": "Ga17", "bonds_angstrom": {"O236": 1.864, "O65": 1.87, "H261": 1.877, "O121": 1.95, "O245": 2.136, "O185": 2.175}}, {"atom": "Ga16", "bonds_angstrom": {"H261": 1.631, "O260": 1.825, "O123": 1.83, "O118": 1.871}, "bond_angles_degrees": [103.6, 105.4, 106.3, 112.1, 114.4, 115.2]}, {"atom": "In1", "bonds_angstrom": {"O77": 1.969, "O103": 2.025, "O185": 2.061, "O124": 2.111}, "bond_angles_degrees": [82.7, 90.4, 106.5, 115.9, 127.0, 132.8]}, {"atom": "O245", "bonds_angstrom": {"H262": 0.986, "Zn54": 1.995, "Ga17": 2.136, "In25": 2.395}, "bond_angles_degrees": [85.2, 90.8, 92.2, 113.7, 129.2, 137.2]}], "end": [{"atom": "H261", "bonds_angstrom": {"H262": 0.765}}, {"atom": "H262", "bonds_angstrom": {"H261": 0.765}}, {"atom": "Ga17", "bonds_angstrom": {"O236": 1.835, "O245": 1.896, "O65": 1.897, "O121": 1.948, "O185": 2.19}}, {"atom": "Ga16", "bonds_angstrom": {"O260": 1.777, "O123": 1.779, "O118": 1.803}, "bond_angles_degrees": [112.9, 119.1, 125.0]}, {"atom": "In1", "bonds_angstrom": {"O77": 1.978, "O103": 2.025, "O185": 2.057, "O124": 2.107}, "bond_angles_degrees": [84.2, 92.6, 107.4, 115.8, 125.0, 129.8]}, {"atom": "O245", "bonds_angstrom": {"Zn54": 1.877, "Ga17": 1.896, "In25": 2.166}, "bond_angles_degrees": [98.9, 121.7, 139.1]}]}, "near_atoms_in_HSE06_angstrom": {"start": {"H262": [-0.53, 1.06, -0.83], "H261": [0.43, -0.52, 0.81], "O245": [-0.25, 1.8, -0.24], "Ga16": [-0.85, -1.52, 0.93], "Ga17": [0.5, 1.16, 1.65], "O118": [-2.29, -0.63, 0.12], "Zn54": [0.76, 2.45, -1.84], "O185": [2.56, 0.53, 1.38], "In1": [2.84, 0.07, -0.62], "O234": [-0.93, 0.49, -2.49], "O103": [1.83, 0.84, -2.19], "O65": [-1.29, 1.26, 2.17], "O123": [-0.31, -3.03, 0.07], "In25": [-2.45, 2.05, 0.67], "In6": [-2.56, -0.73, -1.94], "O260": [-1.4, -1.86, 2.64], "O121": [0.87, 0.49, 3.45], "O77": [3.23, -1.85, -0.7], "O236": [1.34, 2.81, 1.8], "O134": [1.31, -2.21, -2.82], "In40": [1.65, -3.31, -0.94], "O240": [-3.23, 2.35, -1.27], "Zn56": [-3.81, -0.79, 1.37], "In9": [-1.54, -0.14, 3.89], "In29": [2.87, -0.28, 3.36], "O124": [4.07, 1.78, -0.56], "In14": [3.38, 2.56, 1.37], "O81": [-0.47, 3.32, -3.12], "In27": [-2.1, 2.04, -3.45], "Zn59": [1.29, 2.45, 3.87], "In22": [-1.53, -4.66, 0.63], "Zn48": [-2.03, 3.08, 3.78], "O96": [2.25, 3.39, -2.91], "Zn42": [-2.69, -3.26, 3.37], "O209": [3.15, 2.29, 4.0], "In34": [3.91, 4.46, 4.11]}, "top, those over 0.1 Å from the start": {"H262": [0.0, 0.0, 0.0], "H261": [0.36, -0.73, 0.08], "O245": [-0.32, 1.61, 0.06], "Ga16": [-1.12, -1.75, 0.87], "Ga17": [0.45, 1.42, 1.82], "O118": [-2.38, -0.68, 0.11], "Zn54": [0.19, 1.91, -1.74], "O185": [2.41, 0.55, 1.36], "O234": [-0.93, 0.47, -2.69], "O65": [-1.35, 1.31, 2.37], "O123": [-0.34, -3.13, 0.06], "O236": [1.42, 2.95, 1.96], "Zn56": [-3.93, -0.77, 1.39], "O81": [-0.47, 3.22, -3.07], "In27": [-2.11, 2.01, -3.68], "Zn59": [1.36, 2.47, 4.12], "In22": [-1.54, -4.8, 0.64], "O96": [2.41, 3.41, -3.12]}, "end, those over 0.1 Å from the start": {"H262": [0.12, -0.22, -0.26], "H261": [0.44, -0.92, -0.3], "O245": [-0.36, 1.72, 0.04], "Ga16": [-1.19, -1.83, 0.91], "Ga17": [0.41, 1.41, 1.75], "O118": [-2.37, -0.71, 0.13], "Zn54": [0.18, 1.91, -1.74], "O185": [2.38, 0.55, 1.33], "O234": [-0.94, 0.47, -2.69], "O65": [-1.39, 1.4, 2.36], "O123": [-0.33, -3.15, 0.08], "O236": [1.41, 2.94, 1.97], "In40": [1.73, -3.37, -1.0], "Zn56": [-3.92, -0.74, 1.4], "O81": [-0.48, 3.22, -3.09], "In27": [-2.12, 2.02, -3.67], "Zn59": [1.34, 2.45, 4.04], "In22": [-1.54, -4.84, 0.65], "O96": [2.4, 3.41, -3.12], "O209": [3.15, 2.02, 3.94], "In34": [3.95, 4.58, 4.08]}}, "other_routes_in_r²SCAN": ["Its top lies 0.01 eV under the given one's."], "run_times": ["r²SCAN relaxation in our DFT code (260 atoms): 135 s on 16 vCPUs (AMD EPYC).", "r²SCAN single point with a search for lower states in our DFT code, 4 runs (260 to 261 atoms): 171 to 482 s each on 32 vCPUs (AMD EPYC, Intel Xeon).", "sketches of the reaction's routes from a model of springs: 3 s on 2 vCPUs (AMD EPYC).", "searches for saddles and their ends with a learned potential, and not DFT (261 atoms): 68 s on one shared H100.", "r²SCAN single point in our DFT code, 4 runs (261 atoms): 71 to 175 s each on 16 vCPUs (AMD EPYC, Intel Xeon).", "r²SCAN relaxation of a reaction's end in our DFT code, 8 runs (261 atoms): 165 to 634 s each on 16 vCPUs (AMD EPYC, Intel Xeon).", "r²SCAN elastic band in our DFT code, 2 runs (261 atoms): 1,225 to 1,721 s each on 32 vCPUs (Intel Xeon).", "HSE06 relaxation in our DFT code (260 atoms): 35 s on one H200.", "HSE06 single point with a search for lower states in our DFT code (260 atoms): 1,199 s on 32 vCPUs (AMD EPYC).", "HSE06 relaxation of a reaction's end in our DFT code, 2 runs (261 atoms): 25 to 28 s each on one H200.", "HSE06 elastic band in our DFT code (261 atoms): 184 s on one H200.", "HSE06 single point with a search for lower states in our DFT code, 3 runs (261 atoms): 58 to 59 s each on one H200.", "HISS single point with a search for lower states in our DFT code, 3 runs (261 atoms): 76 to 82 s each on one H200.", "HISS single point with a search for lower states in our DFT code (260 atoms): 1,479 s on 32 vCPUs (AMD EPYC).", "r²SCAN displacements of hydrogen in our DFT code, 3 runs (261 atoms): 416 to 1,589 s each on 16 vCPUs (AMD EPYC, Intel Xeon)."]}